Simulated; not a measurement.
{"formula": "MgRuF6", "space_group": "R-3", "property": "infrared spectrum", "method": {"name": "r²SCAN, from the harmonic vibrations at Γ and the Born charges, with those charges from Berry phases, and with the electronic permittivity in HSE06", "program": "dft", "known_error": "In our tests of r²SCAN on 200 measured infrared and Raman lines of 41 crystals, half of the frequencies were within 1.6% and nine in ten within 7%, soft ones worst, but no intensity was compared with a measurement; none of those tests was on a magnet."}, "notes": ["In our tests HSE06's electronic permittivity was 5% below the measured one in MnO, and 7 to 25% below PBEsol+U's in four oxides.", "By symmetry, the optical modes are 3Ag + 3Eg, seen in Raman spectra alone; and 4Au + 4Eu, seen in infrared spectra alone.", "Only a few kinds of bond are examined in naming a mode's motion, so it may also stretch others.", "The magnetic order has less symmetry than the atoms, and the modes are averaged over its domains, so any splitting that it causes is left out.", "The lines are at their harmonic, transverse frequencies. Stability away from Γ wasn't calculated. Intensities are areas, averaged over directions and for a mole of the formula as it's written. A relative one has the largest as 100, and is null where symmetry forbids the line. Brackets give the direction of the field that is absorbed. Only the main shares of the kinetic energy are given.", "The remaining notes are on the crystal's structure and ground state.", "r²SCAN can choose the wrong magnetic order, or give one to a crystal that really has none."], "caution": "The crystal's structure or ground state is in some doubt; see the notes after the results.", "structure": {"cell": {"a": 5.036, "c": 13.68}, "sites": [["Mg", "3a", 0, 0, 0], ["Ru", "3b", 0, 0, 0.5], ["F", "18f", 0.0075, 0.378, 0.2493]], "relaxed_in": "r²SCAN", "starting_structure": "a calculated one, made by putting other elements into a structure from the Materials Project or the Crystallography Open Database and relaxing it with the learned potential PET-OMat"}, "values": {"infrared_active_lines": 8, "strongest_line_cm-1": 570, "its_intensity_km_per_mol": 1156, "total_intensity_km_per_mol": 2698, "highest_polar_longitudinal_frequency_cm-1": 701, "lines": [{"frequency_cm-1": 126, "symmetry": "Eg", "relative_intensity": null, "raman_active": true, "kinetic_energy": "F 100%"}, {"frequency_cm-1": 200, "symmetry": "Eu (⊥ c)", "relative_intensity": 5, "raman_active": false, "kinetic_energy": "F 95%"}, {"frequency_cm-1": 204, "symmetry": "Ag", "relative_intensity": null, "raman_active": true, "kinetic_energy": "F 100%"}, {"frequency_cm-1": 239, "symmetry": "Au (∥ c)", "relative_intensity": 6, "raman_active": false, "kinetic_energy": "F 77%, Mg 23%"}, {"frequency_cm-1": 259, "symmetry": "Ag", "relative_intensity": null, "raman_active": true, "kinetic_energy": "F 100%"}, {"frequency_cm-1": 260, "symmetry": "Au (∥ c)", "relative_intensity": 8, "raman_active": false, "kinetic_energy": "F 76%, Ru 20%"}, {"frequency_cm-1": 264, "symmetry": "Eu (⊥ c)", "relative_intensity": 16, "raman_active": false, "kinetic_energy": "F 48%, Mg 32%, Ru 20%"}, {"frequency_cm-1": 267, "symmetry": "Eg", "relative_intensity": null, "raman_active": true, "kinetic_energy": "F 100%"}, {"frequency_cm-1": 387, "symmetry": "Eu (⊥ c)", "relative_intensity": 30, "raman_active": false, "kinetic_energy": "Mg 55%, F 32%", "motion": "stretches Mg–F"}, {"frequency_cm-1": 391, "symmetry": "Au (∥ c)", "relative_intensity": 16, "raman_active": false, "kinetic_energy": "Mg 63%, F 26%", "motion": "stretches Mg–F"}, {"frequency_cm-1": 447, "symmetry": "Eg", "relative_intensity": null, "raman_active": true, "kinetic_energy": "F 100%", "motion": "stretches Ru–F"}, {"frequency_cm-1": 570, "symmetry": "Eu (⊥ c)", "relative_intensity": 100, "raman_active": false, "kinetic_energy": "F 76%, Ru 23%", "motion": "stretches Ru–F"}, {"frequency_cm-1": 579, "symmetry": "Au (∥ c)", "relative_intensity": 52, "raman_active": false, "kinetic_energy": "F 74%, Ru 26%", "motion": "stretches Ru–F"}, {"frequency_cm-1": 645, "symmetry": "Ag", "relative_intensity": null, "raman_active": true, "kinetic_energy": "F 100%", "motion": "stretches Ru–F"}]}, "ground_state": {"method": "r²SCAN", "program": "dft", "energy_above_hull_meV_per_atom": 0, "magnetic_order": "antiferromagnetic", "kind_of_order_is_decided_in_this_method": false}, "notes_on_the_results": {"notes": ["The Born charges, as means over directions and each element's atoms, are 2.51 for Mg, 3.82 for Ru and −1.05 for F. A line's dipole needn't follow from the mean Born charges, since their principal values run from −2.06 to −0.53 for F.", "The remaining notes are on the crystal's structure and ground state.", "The magnetic order is undecided, since the lowest states are too close to rank with confidence.", "A distortion to a lower symmetry strains the crystal by up to 1.0% and shifts atoms by up to 0.03 Å, which is averaged out in the structure that is given.", "Without a U, the gap in r²SCAN of a compound with moments on an open d shell can be several times too narrow.", "The ground state leaves out spin–orbit coupling, which is strong on Ru, and can change or remove the moments, and with them the order and any gap."]}, "run_times": {"this_property": ["r²SCAN finite-difference Γ-point phonons with their ground state (16 atoms, 210 k-points, spin-polarised): 52 min on 16 vCPUs (AMD EPYC).", "r²SCAN single point with Berry-phase polarisation, 25 runs (16 atoms, 280 k-points, spin-polarised): 30 to 72 s each on 16 vCPUs, summing to 21 min.", "HSE06 single point (16 atoms, 48 k-points, spin-polarised): 60 s on 16 vCPUs (AMD EPYC).", "HSE06 DFPT permittivity and Born charges with their ground state (16 atoms, 48 k-points, further k-points of its own for the field's response, spin-polarised): 6.5 min on 32 vCPUs (AMD EPYC).", "Together these used 23 vCPU-hours."]}}